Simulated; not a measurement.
{"formula": "NiPt", "space_group": "I4_1/amd", "property": "magnetic ground state among collinear orders", "method": {"name": "r²SCAN", "program": "dft", "known_error": "On metals of V to Ni other than oxides and halides in our tests, it told rightly whether a magnet has a net moment or is an antiferromagnet in 82 of 96, made strong magnets' net moments 14% too large on average, and gave moments to 13 of 22 that have no magnetic order. Its competing phases and elements may have used one too. Put on one zero, their energies agreed within 0.13 meV per atom in nine of ten, but about one magnetic run in fifty ended in another state."}, "notes": ["The moments are spins alone, and a site's is that within a sphere whose radius is about 0.4 of its atom's shortest bond.", "The values with spin–orbit coupling rest on a further run, with no atom moved and the spins started along c. All the others leave it out.", "Moments that are too large can reverse the polarisation's sign, as they do in iron.", "In our tests r²SCAN made most magnetic metals' net moments too large, a few by over half. A weak moment can be several times too large, and even a large one may not be real."], "caution": "Some of these results are doubtful; see the notes after them.", "values": {"magnetic_order": "ferromagnetic", "kind_of_order_is_decided_in_this_method": true, "net_moment_μB_per_formula_unit": 1.27, "magnetisation_T": 0.56, "site_moments_μB": {"Ni": 0.9, "Pt": 0.45}, "spin_polarisation_at_fermi_level_percent": -68, "with_spin_orbit": {"sizes_of_spin_moments_μB": {"Ni": 0.88, "Pt": 0.41}, "net_spin_moment_μB_per_formula_unit": 1.21}, "without_it_on_the_same_k_points": {"sizes_of_spin_moments_μB": {"Ni": 0.91, "Pt": 0.45}, "net_spin_moment_μB_per_formula_unit": 1.28}, "list_of_orders": [{"order": "parallel spins", "energy_meV_per_magnetic_atom": 0}, {"order": "spins opposed in 3/4 of the Ni–Ni pairs at 2.66 Å and 1/4 at 6.02 Å (0.1 μB on Pt)", "energy_meV_per_magnetic_atom": 73}, {"order": "spins opposed in 1/4 of the Ni–Ni pairs at 2.66 Å and 3/4 at 6.02 Å (no moment on Pt)", "energy_meV_per_magnetic_atom": 83}, {"order": "spins opposed in 1/4 of the Ni–Ni pairs at 2.66 Å and 1/4 at 6.02 Å (0.1 μB on Pt)", "energy_meV_per_magnetic_atom": 89}]}, "measured": ["Measured on Ni0.5Pt0.5 (alloy, Fm-3m): ordered moment 0.28 μB (for Ni, magnetic diffuse neutron scattering).", "Measured on Ni0.5Pt0.5 (alloy, Fm-3m): ordered moment 0.17 μB (for Pt, magnetic diffuse neutron scattering).", "Measured on Ni0.5Pt0.5 (alloy, Fm-3m): saturation moment per atom 0.22 μB (average moment per atom).", "Measured on NiPt (disordered, Fm-3m): saturation moment per atom 0.25 μB (disordered, vibrating sample magnetometer)."], "structure": {"origin_choice": 2, "cell": {"a": 3.712, "c": 7.631}, "sites": [["Ni", "4a", 0, 0.75, 0.125], ["Pt", "4b", 0, 0.25, 0.375]], "relaxed_in": "r²SCAN", "starting_structure": "a calculated one from the Alexandria database"}, "ground_state": {"method": "r²SCAN", "program": "dft", "energy_above_hull_meV_per_atom": 39}, "notes_on_the_results": {"notes": ["By their coarse meshes of k-points, the list's energies can be several meV off.", "The polarisation is averaged over about 0.1 eV, and is negative since it favours the minority spin.", "The crystal lies 39 meV per atom above another structure of this formula, one from the Materials Project in space group P4/mmm.", "This is the lowest state found from 15 collinear starts. The list's distances and energies, per Ni, are from rougher runs with fewer k-points, on the structure relaxed from parallel spins. With the two compared states relaxed and with the full k-points, the best other state lies 74 meV per Ni higher. The list leaves out further states, from +94 up."]}}